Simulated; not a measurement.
{"formula": "Fr5TlBr6", "space_group": "C2/m", "property": "electric field gradients and quadrupole couplings", "method": {"name": "r²SCAN+rVV10", "program": "dft", "known_error": "In our tests on 74 crystals, 83 quadrupole couplings of various elements lay typically 10% from the measured ones, and within 25% four times in five, though small ones can be far off."}, "notes": ["The gradients are for atoms at rest. Vzz is the tensor's principal value of largest size. A coupling is the size of eQVzz/h, for the isotope's tabulated quadrupole moment Q (Stone, IAEA, INDC(NDS)-0833, 2021). A site's number counts its element's sites in the structure's order.", "Spin–orbit coupling is left out, which can move the gradients at and beside Tl. In our tests it moved some heavy elements' by next to nothing, and Bi's in Bi₂Se₃ by over half.", "The remaining notes are on the crystal's structure and ground state.", "Nearly all the compounds of Fr from which the hull is built are copies of like elements' compounds, so a missing competing phase is likelier than usual.", "Without spin–orbit coupling, the gap in r²SCAN+rVV10 of a halide of Tl or Pb is typically about 10% too narrow."], "values": {"sites": {"Fr1": {"Vzz_1e21_V_per_m2": -12.0, "asymmetry": 0.37}, "Fr2": {"Vzz_1e21_V_per_m2": -6.13, "asymmetry": 0.66}, "Fr3": {"Vzz_1e21_V_per_m2": 6.73, "asymmetry": 0.23}, "Tl": {"Vzz_1e21_V_per_m2": 1.08, "asymmetry": 0.18}, "Br1": {"Vzz_1e21_V_per_m2": 3.89, "asymmetry": 0.23, "Vzz_axis": "along its bonds to Fr and Tl", "isotope": "79Br", "quadrupole_coupling_size_MHz": 29.1, "highest_NQR_line_MHz": 14.7}, "Br2": {"Vzz_1e21_V_per_m2": 3.9, "asymmetry": 0.15, "Vzz_axis": "along its bonds to Fr and Tl", "isotope": "79Br", "quadrupole_coupling_size_MHz": 29.1, "highest_NQR_line_MHz": 14.6}}}, "structure": {"cell": {"a": 8.871, "b": 15.328, "c": 8.846, "beta": 109.53}, "sites": [["Fr", "2a", 0, 0, 0], ["Fr", "4g", 0, 0.3272, 0], ["Fr", "4h", 0, 0.1645, 0.5], ["Tl", "2d", 0, 0.5, 0.5], ["Br", "4i", 0.2697, 0, 0.7443], ["Br", "8j", 0.2343, 0.3434, 0.7359]], "relaxed_in": "r²SCAN+rVV10", "starting_structure": "a guess, made by putting other elements into another crystal's structure, with its cell estimated from like compounds, by learned potentials and a fit to DFT's volumes"}, "ground_state": {"method": "r²SCAN+rVV10", "program": "dft", "energy_above_hull_meV_per_atom": 60, "magnetic_order": "none"}, "notes_on_the_results": {"notes": ["By Löwdin's projections, Br1's p orbital along the axis of Vzz holds 1.87 electrons, and the two across it 1.93 each on average; Br2's p orbital along the axis of Vzz holds 1.87 electrons, and the two across it 1.93 each on average. These counts move charge from anions to cations, so they compare only between sites with like neighbours, and to about 0.03 electron. In our tests an imbalance of under 0.2 electron followed the gradient poorly.", "We haven't compared a gradient at Fr1, Fr2, Fr3 and Tl with measurement, so the known error doesn't cover it."]}, "run_times": {"this_property": ["r²SCAN+rVV10 single point with electric field gradients (12 atoms, 80 k-points): 24 s on 16 vCPUs (Intel Xeon).", "r²SCAN+rVV10 single point (12 atoms, 80 k-points): 40 s on 16 vCPUs (Intel Xeon).", "Together these used 17 vCPU-minutes."]}}